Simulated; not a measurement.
{"formula": "Cu6TiMoSe8", "space_group": "P-42m", "property": "electric field gradients and quadrupole couplings", "method": {"name": "r²SCAN", "program": "dft", "known_error": "In our tests on 74 crystals, 83 quadrupole couplings of various elements lay typically 10% from the measured ones, and within 25% four times in five, though small ones can be far off."}, "notes": ["The gradients are for atoms at rest. Vzz is the tensor's principal value of largest size. A coupling is the size of eQVzz/h, for the isotope's tabulated quadrupole moment Q (Stone, IAEA, INDC(NDS)-0833, 2021). A site's number counts its element's sites in the structure's order.", "The remaining notes are on the crystal's structure and ground state.", "r²SCAN puts Cu's and Ag's filled d levels too high, so such a compound's gap is typically 0.6 to 1.1 eV too narrow, and can close."], "caution": "Some of these results are doubtful; see the notes after them.", "values": {"sites": {"Cu1": {"Vzz_1e21_V_per_m2": -1.22, "asymmetry": 0.53, "Vzz_axis": "at right angles to c", "isotope": "63Cu", "quadrupole_coupling_size_MHz": 6.5, "highest_NQR_line_MHz": 3.4}, "Cu2": {"Vzz_1e21_V_per_m2": -1.52, "asymmetry": 0.43, "Vzz_axis": "at right angles to c", "isotope": "63Cu", "quadrupole_coupling_size_MHz": 8.1, "highest_NQR_line_MHz": 4.17}, "Cu3": {"Vzz_1e21_V_per_m2": 7.3, "asymmetry": 0.54, "Vzz_axis": "at right angles to c", "isotope": "63Cu", "quadrupole_coupling_size_MHz": 38.8, "highest_NQR_line_MHz": 20.3}, "Ti": {"Vzz_1e21_V_per_m2": 0.31, "asymmetry": 0.0, "isotope": "49Ti", "quadrupole_coupling_size_MHz": 1.83, "highest_NQR_line_MHz": 0.393}, "Mo": {"Vzz_1e21_V_per_m2": -2.9, "asymmetry": 0.0, "isotope": "95Mo", "quadrupole_coupling_size_MHz": 1.55, "highest_NQR_line_MHz": 0.464}, "Se1": {"Vzz_1e21_V_per_m2": -1.96, "asymmetry": 0.41}, "Se2": {"Vzz_1e21_V_per_m2": -9.57, "asymmetry": 0.3}}}, "structure": {"cell": {"a": 5.605, "c": 11.167}, "sites": [["Cu", "2e", 0.5, 0, 0], ["Cu", "2f", 0.5, 0, 0.5], ["Cu", "2g", 0, 0, 0.2494], ["Ti", "1a", 0, 0, 0], ["Mo", "1c", 0, 0, 0.5], ["Se", "4n", 0.2461, 0.2461, 0.3748], ["Se", "4n", 0.2499, 0.2499, 0.8746]], "relaxed_in": "r²SCAN", "starting_structure": "a calculated one, made by putting other elements into a structure from the Materials Project or the Crystallography Open Database and relaxing it with the learned potential PET-OMat"}, "ground_state": {"method": "r²SCAN", "program": "dft", "energy_above_hull_meV_per_atom": 0, "magnetic_order": "none"}, "notes_on_the_results": {"notes": ["By Löwdin's projections, Cu1's d orbitals hold 9.75 electrons, and dxy + dx²−y² − (dxz + dyz)/2 − dz² is +0.02, with z along the axis of Vzz; Cu2's d orbitals hold 9.71 electrons, and dxy + dx²−y² − (dxz + dyz)/2 − dz² is +0.03, with z along the axis of Vzz; Cu3's d orbitals hold 9.71 electrons, and dxy + dx²−y² − (dxz + dyz)/2 − dz² is +0.08, with z along the axis of Vzz. These counts move charge from anions to cations, so they compare only between sites with like neighbours, and to about 0.03 electron. A positive imbalance makes Vzz more positive, but uneven p orbitals, which aren't counted, often outweigh it.", "At Ti, Mo, Se1 and Se2, a coarser mesh of k-points may change the gradient by up to a quarter, or by 0.04 × 10²¹ V/m² where it is small."]}, "run_times": {"this_property": ["r²SCAN single point with electric field gradients, 2 runs (16 atoms): 18 s (294 k-points) and 40 s (512 k-points) on 16 vCPUs (AMD EPYC).", "r²SCAN single point (16 atoms, 576 k-points): 64 s on 16 vCPUs (AMD EPYC).", "Together these used 33 vCPU-minutes."]}}